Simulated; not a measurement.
{"formula": "CaNi3ZnAl", "space_group": "P2/m", "property": "orbital make-up of the electronic states", "method": {"name": "r²SCAN, with Löwdin's projections of the states", "program": "our DFT code", "known_error": "In our tests on 61 crystals, our DFT code and VASP agreed within 0.05 eV on a centre and 1 point on a share nine times in ten, but another choice of orbitals often changes a share by 10 to 60% of itself, and typically moves a centre by 0.1 eV, or by 0.3 for an early metal's d and 0.7 for a metal's p."}, "notes": ["Our DFT code projects the states on free atoms' orbitals, made orthogonal by Löwdin's method, and our own script averages over energy, so counts and shares are approximate.", "A shell's centre is the mean energy of the middle 80% of its filled states, over all its element's atoms, and its marks are the means around their 10% and 90% points. Its count includes its share of the bonds, so a formally empty shell has one too.", "In our tests against measurement (in arXiv:1505.05245 and arXiv:2007.11150), r²SCAN put the d states of Zn and Cd 1.6 to 3.2 eV too high.", "Energies are from the Fermi level, and states are counted down to −12 eV, or −17 for Zn 3d and Al 3p. A shell may have gaps between its marks, so its centre is a mean and needn't be a level. Weight in a distant band can pull a mark far out, and the centre too.", "Densities of states are of both spins, and are converged to about 5%, except beside narrow peaks and in dips. Those at the Fermi level are averaged over about 0.1 eV, so beside a steep edge they take in its tail.", "The rest of the states lies in shells that aren't named, such as most elements' outer s, or in no orbital, as between the atoms. Most metals' empty p shells aren't projected on, so their neighbours' counts and shares take in part of that weight.", "The empty d shell of Ca is projected on for the shares, and not for the counts.", "The d shell of Ca is wide enough to take in part of the neighbours' states, so its weight at the Fermi level can be too high."], "values": {"filled_shells": {"Ni 3d": {"electrons_per_atom": 9.0, "centre_eV": -1.79, "lower_mark_eV": -3.1, "upper_mark_eV": -0.7}, "Zn 3d": {"electrons_per_atom": 10.0, "centre_eV": -7.5, "lower_mark_eV": -7.7, "upper_mark_eV": -7.2}, "Al 3p": {"electrons_per_atom": 2.8, "centre_eV": -3.48, "lower_mark_eV": -6.4, "upper_mark_eV": -1.0}}, "states_at_the_fermi_level_per_eV_per_atom": 0.53, "mean_states_per_eV_per_atom_in_ranges_from_the_fermi_level": {"−1.5 to 0 eV": 1.36, "−0.3 to 0 eV": 0.54, "0 to 0.3 eV": 0.51, "0 to 1.5 eV": 0.51}, "shares_at_the_fermi_level_percent": {"Ni 3d": 54, "Al 3p": 14, "Ca 3d": 9, "the rest": 22}, "states_at_the_fermi_level_per_eV_per_atom_of_its_element": {"Ca 3d": 0.28, "Ni 3d": 0.57, "Zn 3d": 0.014, "Al 3p": 0.43}}, "structure": {"cell": {"a": 4.957, "b": 3.952, "c": 5.109, "beta": 117.89}, "sites": [["Ca", "1a", 0, 0, 0], ["Ni", "1h", 0.5, 0.5, 0.5], ["Ni", "2m", 0.3258, 0, 0.6492], ["Zn", "1e", 0.5, 0.5, 0], ["Al", "1f", 0, 0.5, 0.5]], "relaxed_in": "r²SCAN", "starting_structure": "a calculated one, made by putting other elements into a structure from the Materials Project or the Crystallography Open Database and relaxing it with the learned potential PET-OMat"}, "ground_state": {"method": "r²SCAN", "program": "our DFT code", "energy_above_hull_meV_per_atom": 43, "magnetic_order": "none"}, "notes_on_the_results": {"notes": ["Within 1.5 eV of the Fermi level the density of states, per eV and atom and averaged over about 0.1 eV, is highest (3.15) at −0.85 eV. It stays above half of that from −1.08 to −0.68 eV. Within 1.5 eV of the Fermi level it is lowest (0.39) at the upper end of that range."]}, "run_times": {"this_property": ["Our DFT code, r²SCAN single point with density of states, 2 runs (6 atoms, 576 k-points, 3,825-point k-mesh for the density of states): 26 s each on 16 vCPUs (AMD EPYC).", "Of these, the runs added for the analysis of the shells (methods run: r²SCAN) used 6.9 vCPU-minutes.", "Of these, the runs added for the analysis of the Fermi level (methods run: r²SCAN) used 6.9 vCPU-minutes.", "A calculation may also rest on runs that weren't added for it."]}}